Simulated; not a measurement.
{"formula": "BaIr4In2Ge4", "space_group": "I-42m", "property": "orbital make-up of the electronic states", "method": {"name": "r²SCAN, with Löwdin's projections of the states", "program": "our DFT code", "known_error": "In our tests on 61 crystals, our DFT code and VASP agreed within 0.05 eV on a centre and 1 point on a share nine times in ten, but another choice of orbitals often changes a share by 10 to 60% of itself, and typically moves a centre by 0.1 eV, or by 0.3 for an early metal's d and 0.7 for a metal's p."}, "notes": ["Our DFT code projects the states on free atoms' orbitals, made orthogonal by Löwdin's method, and our own script averages over energy, so counts and shares are approximate.", "A shell's centre is the mean energy of the middle 80% of its filled states, over all its element's atoms, and its marks are the means around their 10% and 90% points. Its count includes its share of the bonds, so a formally empty shell has one too.", "Energies are from the valence-band top, and states are counted down to −12 eV, or −17 for Ba 5p, In 5s, In 5p, Ge 4s and Ge 4p. A shell may have gaps between its marks, so its centre is a mean and needn't be a level. Weight in a distant band can pull a mark far out, and the centre too.", "The shares of the highest filled and the lowest empty state are means over any states that are degenerate with them. Those within 0.3 eV can differ, since a flatter band nearby can outweigh that state.", "The rest of the states lies in shells that aren't named, such as most elements' outer s, or in no orbital, as between the atoms. Most metals' empty p shells aren't projected on, so their neighbours' counts and shares take in part of that weight.", "The empty d shell of Ba is projected on for the shares, and not for the counts.", "The d shell of Ba is wide enough to take in part of the neighbours' states, so its weight in the filled states can be too high.", "These states are calculated without spin–orbit coupling, which would split Ba 5p, In 5p and Ir 5d.", "The remaining notes are on the crystal's structure and ground state.", "In an intermetallic compound, boride, carbide or silicide of a transition metal, the gap in r²SCAN can be too wide as well as too narrow."], "structure": {"cell": {"a": 7.023, "c": 8.747}, "sites": [["Ba", "2a", 0, 0, 0], ["Ir", "8i", 0.155, 0.155, 0.3953], ["In", "4c", 0, 0.5, 0], ["Ge", "8i", 0.1849, 0.1849, 0.6906]], "relaxed_in": "r²SCAN", "starting_structure": "a calculated one, made by putting other elements into a structure from the Materials Project or the Crystallography Open Database and relaxing it with the learned potential PET-OMat"}, "values": {"filled_shells": {"Ba 5p": {"electrons_per_atom": 5.9, "centre_eV": -13.13, "lower_mark_eV": -13.3, "upper_mark_eV": -10.9}, "Ir 5d": {"electrons_per_atom": 8.1, "centre_eV": -3.02, "lower_mark_eV": -5.7, "upper_mark_eV": -1.2}, "In 5s": {"electrons_per_atom": 1.3, "centre_eV": -5.41, "lower_mark_eV": -8.6, "upper_mark_eV": -1.4}, "In 5p": {"electrons_per_atom": 1.9, "centre_eV": -3.83, "lower_mark_eV": -10.2, "upper_mark_eV": -0.6}, "Ge 4s": {"electrons_per_atom": 1.5, "centre_eV": -8.92, "lower_mark_eV": -10.8, "upper_mark_eV": -3.6}, "Ge 4p": {"electrons_per_atom": 2.8, "centre_eV": -3.62, "lower_mark_eV": -6.9, "upper_mark_eV": -0.9}}, "shares_within_0.3_eV_of_the_valence_band_top_percent": {"Ge 4p": 33, "Ir 5d": 30, "In 5p": 13, "Ba 5d": 10, "In 5s": 3, "Ge 4s": 3, "the rest": 9}, "shares_within_0.3_eV_of_the_conduction_band_bottom_percent": {"Ir 5d": 50, "Ge 4p": 21, "In 5p": 16, "Ba 5d": 8, "Ge 4s": 2, "In 5s": 1, "the rest": 3}, "shares_of_the_highest_filled_state_percent": {"Ge 4p": 45, "Ir 5d": 18, "Ba 5d": 17, "In 5p": 12, "Ge 4s": 1, "the rest": 8}, "shares_of_the_lowest_empty_state_percent": {"Ir 5d": 51, "Ge 4p": 23, "In 5p": 13, "Ba 5d": 6, "Ge 4s": 2, "In 5s": 2, "the rest": 3}}, "ground_state": {"method": "r²SCAN", "program": "our DFT code", "energy_above_hull_meV_per_atom": 0, "magnetic_order": "none"}, "notes_on_the_results": {"notes": ["The highest energy at which Ba 5p holds most of the states is −13.01 eV, and the next band begins 1.30 eV above that."]}, "run_times": {"this_property": ["Our DFT code, r²SCAN single point with density of states, 2 runs (11 atoms, 6×6×6 k-mesh, 11×11×11 k-mesh for the density of states): 29 to 36 s each on 16 vCPUs (AMD EPYC).", "Of these, the runs added for the analysis of the shells (methods run: r²SCAN) used 7.7 vCPU-minutes.", "Of these, the runs added for the analysis of the band edges (methods run: r²SCAN) used 9.6 vCPU-minutes.", "A calculation may also rest on runs that weren't added for it."]}}